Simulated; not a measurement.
{"formula": "BaPtZn2Sn", "space_group": "I4mm", "property": "Mössbauer parameters", "of": {"nucleus": "119Sn"}, "method": {"name": "r²SCAN", "program": "dft", "known_error": "In our tests its isomer shifts missed 27 measured ones by 0.12 mm/s on average, and its splittings were typically a quarter off, and too large for tin(II)."}, "notes": ["The parameters are for atoms at rest. Velocities are for the γ ray of 23.87 keV. The splitting has the sign of eQVzz, for the excited level's tabulated quadrupole moment Q of −132 mb (Stone, IAEA, INDC(NDS)-0833, 2021).", "The isomer shift is against CaSnO₃ or SnO₂, from the density at the nucleus by a straight line that is fitted to the measured shifts of 27 sites. How well it ranks similar crystals hasn't been tested.", "Spin–orbit coupling is left out, which can move the gradients at and beside Pt and Sn. In our tests it moved some heavy elements' by next to nothing, and Bi's in Bi₂Se₃ by over half."], "values": {"sites": {"Sn": {"isomer_shift_mm_per_s": 2.04, "quadrupole_splitting_mm_per_s": -0.47, "Vzz_1e21_V_per_m2": 5.64, "asymmetry": 0, "Vzz_axis": "along c (towards a neighbouring Pt)"}}}, "structure": {"cell": {"a": 4.667, "c": 10.665}, "sites": [["Ba", "2a", 0, 0, 0], ["Pt", "2a", 0, 0, 0.3684], ["Zn", "4b", 0, 0.5, 0.2609], ["Sn", "2a", 0, 0, 0.6197]], "relaxed_in": "r²SCAN", "starting_structure": "a calculated one from the Open Quantum Materials Database"}, "ground_state": {"method": "r²SCAN", "program": "dft", "energy_above_hull_meV_per_atom": 91, "magnetic_order": "none"}, "notes_on_the_results": {"notes": ["By Löwdin's projections, Sn's valence shell holds 1.54 s and 3.38 p electrons, of which the p orbital along the axis of Vzz holds 1.04 electrons, and the two across it 1.17 each on average. These counts move charge from anions to cations, so they compare only between sites with like neighbours, and to about 0.03 electron. In our tests an imbalance of under 0.2 electron followed the gradient poorly. In a few test crystals an s electron was worth about +3.6 mm/s of shift, and a p electron −0.4."]}, "run_times": {"this_property": ["r²SCAN single point with electric field gradients (5 atoms, 3,888 k-points): 18 s on 16 vCPUs (AMD EPYC).", "r²SCAN single point with electric field gradients (5 atoms, 1,600 k-points): 30 s on 4 vCPUs (AMD EPYC).", "r²SCAN single point (5 atoms, 864 k-points): 26 s on 4 vCPUs (Intel Xeon).", "Together these used 8.5 vCPU-minutes."]}}